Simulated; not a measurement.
{"step": "SiH2Cl2* → SiH2Cl* + Cl*", "covered_by": "Cl*, 7 in the cell, or 7.2 a nm²", "face": "CsCl-type RuSi(110)", "about": "Part of a network of reactions for the thermal atomic layer deposition of RuSi on itself. The slab was cut from the crystal at rev-vdW-DF2's lattice (a = 2.931 Å), and is 6.3 Å thick, with its lowest 50% of atoms held and Ru and Si outermost. In rev-vdW-DF2 it had the lowest surface energy of 8 endings of 5 low-index faces that aren't polar, each in its smallest cell, at chemical potentials midway between those of the film's equilibria with its two neighbouring solids. In rev-vdW-DF2's tests of this slab with Cl, CO and an adatom, a finer k-mesh than the energies' moved an energy of adsorption by up to 0.03 eV (1.5%), a wider cell (where the site was the same) by 0.02 eV (1.1%), and more held layers by 0.04 eV (2.2%), where the percentages are of those energies' mean size. The film is taken to be this form of the crystal, though it may grow in another, or be amorphous.", "method": "Plane-wave PAW DFT in our DFT code. rev-vdW-DF2 made the structures and vibrations, from starts that learned potentials proposed, and r²SCAN+rVV10, optB88-vdW and RPBE are single points on those structures. optB88-vdW is close kin to rev-vdW-DF2, so their agreement shows little. RPBE has no dispersion, so it binds large fragments too weakly, to the slab and to each other. A star marks what is adsorbed. Energies are electronic, with no zero-point energy unless they say so. PET-MAD ran with D3 dispersion. The slab is Ru32Si32, with its lowest 32 atoms held, in a cell of 0.97 nm² by 22.5 Å, with a dipole correction. Its k-mesh is 2×2 shifted for structures and 3×3 for energies, which are extrapolated from a Gaussian smearing of 0.2 eV. Each energy had a search for lower electronic states. rev-vdW-DF2's also tested for a magnet, and the other methods have spin only where it found one. In a bond or a structure the slab's atoms are marked (s) and the layer's (l), and z is from the slab's highest atom under the layer alone. Atoms count as bonded within 1.22 times the sum of their covalent radii plus 0.1 Å, and hollows of different stacking aren't told apart. Wavenumbers are with the slab held still, so by the reduced mass the stretch of a bond to one of its atoms is too low, by up to about half where that atom is much the lighter. The layer is held still too, so the stretch of a heavy atom's bond to one of its light atoms can be several times too low. The layer's copies are spectators, and whatever the equation names is added to them. Every structure has that same count, which stay whole on the slab but are arranged anew, and its energy is taken against the layer alone, as its own search arranged it, which needn't be the lowest way. What is added can squeeze the spectators into the rest of a small cell, which can cost more than on a wide face at this coverage. Only a metal atom that is added, bare or in a complex, may bond to spectators, and not if one of its ligands is their like. Any other bond to one counts as another species, and so as another step. Whether such a layer would form, or last at a process's temperature, isn't tested here. Each reactant and product is at its lowest found, in a cell of its own with the whole layer. But SiH2Cl2* was sought by landing the free molecule, so a lower form may lie behind a barrier. A path may pass through such a form, and the values still count from the given one.", "the_layer_alone_in_rev-vdW-DF2": {"copies_by_their_bonds": {"Cl to 1 Ru and 1 Si": 4, "Cl to 1 Ru": 1, "Cl to 2 Ru and 1 Si": 1, "Cl to 1 Si": 1}}, "search": "The learned potential PET-MAD began 18 scans and 40 guesses with the bonds half made, tried tops in 64 further arrangements of the spectators, and refined the lowest. DFT tried 3 of its lowest paths, and a lower one may exist. Moves between sites, of the spectators too, are taken to be faster than the step.", "known_errors": ["Against 15 barriers of small molecules on Ru, Rh, Ir and NiAl, derived from measurements (three are those of functionals that match molecular beams, one of them RPBE), the mean absolute error was 0.41 eV (46% of the mean size) in rev-vdW-DF2, 0.50 (55%) in r²SCAN+rVV10, 0.35 (39%) in optB88-vdW and 0.16 (18%) in RPBE. On average rev-vdW-DF2 put the 7 from the gas 0.56 eV (77%) too low, the 5 splittings on the surface 0.29 eV (31%) too low and the 3 recombinations 0.28 eV (22%) too high. In rev-vdW-DF2, 29 differences between them of over 0.2 eV (0.87 on average) were 58% off, and 86% had the right sign. So rev-vdW-DF2 missed our pass mark (0.2 eV and 25%, with differences under 50% off and 85% right in sign). RPBE met it. Trends between faces are barely tested. No measured case had a halogen, a precursor or a large ligand, or was on Mo or a silicide.", "That check is of clean faces. Among spectators only two values were checked, water's binding among O on Ru and CO's barrier to burning among O on Rh (with 0.44 of a layer, against the measured 0.5), and the mean absolute error was 0.18 eV (20% of the mean size) in rev-vdW-DF2, 0.33 (37%) in r²SCAN+rVV10, 0.18 (21%) in optB88-vdW and 0.27 (30%) in RPBE. These are too few for a pass.", "A lower arrangement may exist. A fragment that is no step's reactant has seldom had such a start.", "Of 161 random states and tops on covered faces, a search twice as long from another seed found one lower by over 0.1 eV for 29 (18%), by 1.12 eV at most, and only a higher one for 25. It found one for 1 of the 2 that had none.", "In 14 random cases with no spin in the narrower cells, VASP's r²SCAN+rVV10 gave the saddles' heights over their two ends within 0.008 eV of this program's on average (1.0% of their mean size), and 0.04 eV at worst."], "outcome": "The top is a saddle that was converged on DFT's forces, with a negative curvature along its mode. DFT relaxations from its two sides gave the structures before and after it. Those could stop at 0.05 eV/Å, so either may be a shelf and no true minimum. The saddle's mode hardly changes the reacting Cl–Si distance, so it's mainly another motion, such as a turn, a slide or an approach to the slab.", "top_above_the_reactants_eV": {"covered": {"rev-vdW-DF2": 0.77, "r²SCAN+rVV10": 0.94, "optB88-vdW": 0.66, "RPBE": 0.82, "range": "0.28 eV, 35% of their mean size (0.28 eV without RPBE)"}, "clean": {"rev-vdW-DF2": 0.94, "r²SCAN+rVV10": 1.03, "optB88-vdW": 0.88, "RPBE": 1.0}}, "top_above_the_free_molecule_eV": {"covered": {"rev-vdW-DF2": 0.17, "r²SCAN+rVV10": 0.28, "optB88-vdW": 0.21, "RPBE": 1.83, "range": "1.66 eV, 267% of their mean size (0.11 eV without RPBE)", "signs": "agree"}, "clean": {"rev-vdW-DF2": -0.75, "r²SCAN+rVV10": -0.86, "optB88-vdW": -0.64, "RPBE": 0.22}}, "top_above_the_products_eV": {"clean": {"rev-vdW-DF2": 0.65, "r²SCAN+rVV10": 0.65, "optB88-vdW": 0.64, "RPBE": 0.62}}, "reaction_energy_eV": {"clean": {"rev-vdW-DF2": 0.29, "r²SCAN+rVV10": 0.38, "optB88-vdW": 0.24, "RPBE": 0.38}}, "rise_of_the_top_from_the_clean_face_eV": {"rev-vdW-DF2": 0.93, "r²SCAN+rVV10": 1.15, "optB88-vdW": 0.84, "RPBE": 1.61, "range": "0.77 eV, 68% of their mean size (0.31 eV without RPBE)", "signs": "agree"}, "entrance": {"about": "A rough estimate of what it costs to get through the layer. PET-MAD pressed the molecule through the layer onto the slab and lifted it off in several ways, and DFT relaxed only the highest point of the lowest one or two, with the height of its centre held and springs that keep its bonds from stretching far, which can raise it. A point whose layer then moved by over 0.8 Å is passed over, so the easiest way in may be lower. It lay 3.0 Å from the slab. That is no saddle, it includes any rearranging of the layer, and the factor has no entropy. The layer moved by up to 0.6 Å in that relaxation, so a point further in may lie higher.", "above_the_free_molecule_eV": {"r²SCAN+rVV10": 0.12, "optB88-vdW": 0.17, "RPBE": 0.94, "signs": "agree"}, "°C": [200, 300, 400], "log10_Boltzmann_factor": {"rev-vdW-DF2": [-1.7, -1.4, -1.2], "r²SCAN+rVV10": [-1.3, -1.0, -0.9], "optB88-vdW": [-1.9, -1.5, -1.3], "RPBE": [-10.0, -8.2, -7.0], "range": [8.7, 7.2, 6.1], "range_without_RPBE": [0.6, 0.5, 0.4]}}, "rates": {"about": "By transition-state theory, at kT/h over the highest in free energy of the top and the two sides, with no tunnelling, diffusion or count of equivalent paths. Where two fragments meet, a constant is per site, and is to be multiplied by both coverages. The adsorbate's atoms vibrate harmonically on a rigid slab, with imaginary modes and those under 50 cm⁻¹ raised to that, which understates the entropy of what is loosely bound. They leave out the layer's own vibrations and the entropy of its arrangements.", "°C": [200, 300, 400]}, "in_rev-vdW-DF2": {"apart": {"SiH2Cl2*": "Si to 2 Ru; H to 1 Ru (×2)", "Cl*": "Cl to 2 Ru and 1 Si", "SiH2Cl*": "Si to 2 Ru and 1 Si; H to 1 Ru"}, "along_the_path": {"before": {"eV_against_the_top_on_the_structures_mesh": -0.73, "parting_Cl1–Si2_Å": 2.07, "bonded": "Si to 2 Ru; H to 1 Ru (×2)"}, "top": {"eV_against_the_top_on_the_structures_mesh": 0.0, "parting_Cl1–Si2_Å": 2.95, "bonded": "Cl to 1 Ru and 1 Si; Si to 2 Ru and 1 Si; H to 1 Ru (×2)"}, "after": {"eV_against_the_top_on_the_structures_mesh": -0.43, "parting_Cl1–Si2_Å": 3.16, "bonded": "Cl to 1 Ru and 1 Si; Si to 2 Ru and 1 Si; H to 1 Ru (×2)"}}, "at_the_top": {"bonds_to_the_slab_Å": {"Cl1–Si(s)": [2.34], "Cl1–Ru(s)": [2.63], "Si2–Ru(s)": [2.34, 2.35], "Si2–Si(s)": [2.59], "H3–Ru(s)": [1.67], "H4–Ru(s)": [1.69]}, "own_bonds_Å": {"Si2–H3": 1.77, "Si2–H4": 1.76, "Si2–Cl5": 2.03}, "bader_charge_e": -0.11, "bader_charges_e": {"Cl1": -0.55, "Si2": 1.65, "H3": -0.25, "H4": -0.29, "Cl5": -0.67}, "work_function_eV": {"the_layer_alone": 5.92, "with_it": 5.94}, "wavenumbers_cm-1": "64 87 104 131 156 206 228 273 424 480 597 858 899 1740 1786", "to_the_nearest_spectators_Å": ["H4–Cl(l) 2.64", "H3–Cl(l) 2.72", "Cl1–Cl(l) 3.24"], "structure_Å": "Cl1 0.00 0.00 1.48; Si2 -0.87 2.79 1.11; H3 -2.31 1.76 1.08; H4 -0.57 4.53 1.03; Cl5 -0.83 2.87 3.13; Si(s) -1.22 -0.37 -0.49; Ru(s) 1.41 -0.43 -0.71; Si(s) 0.70 1.92 -0.76; Ru(s) -2.34 2.07 -0.56; Ru(s) -0.41 4.29 -0.64; Cl(l) 1.16 6.38 1.79; Cl(l) -4.60 2.56 2.30; Cl(l) 0.96 -3.09 1.53"}}, "notes": ["In RPBE the reactant lies above the free molecule at this structure, so barriers and rates from that state mean little there."], "doubts": ["Some of these results are doubtful; see the notes after them."], "notes_on_the_results": {"doubts": ["In rev-vdW-DF2 1 of 2 starts of SiH2Cl2* on the clean face didn't stay as they were. The lowest of those became SiHCl2* + H*, 0.47 eV above the given state, which may be short-lived.", "On PET-MAD 55 of 112 starts of SiH2Cl2* on the clean face broke up, so it may split as it lands. Its state is only the lowest that stayed whole.", "On a rigid slab the saddle has no imaginary mode, so its lowest one is left out of the rates.", "The top, with the layer, moves an atom of the slab by about 0.89 Å, so it doesn't simply lie on the face as that was cut."]}, "run_times": ["a search for a fragment's layers with the learned potential PET-MAD (80 atoms): 1,948 s on 16 vCPUs (AMD EPYC).", "anneals by molecular dynamics, and relaxations with a learned potential, and not DFT (71 atoms): 162 s on one shared H100.", "relaxations with a learned potential, and not DFT (71 atoms): 2 s on one shared H100.", "rev-vdW-DF2 relaxation of a slab in our DFT code, 5 runs (71 atoms): 51 to 118 s each on 16 vCPUs (AMD EPYC, Intel Xeon).", "rev-vdW-DF2 single point on a slab in our DFT code, with a search for lower electronic states, 3 runs (71 to 76 atoms): 15 to 269 s each on 16 vCPUs (AMD EPYC, Intel Xeon).", "a search for a fragment's poses with the learned potential PET-MAD (69 atoms): 627 s on 16 vCPUs (AMD EPYC).", "a search for a step's saddles with the learned potential PET-MAD, 2 runs (69 to 76 atoms): 557 to 1,905 s each on 16 vCPUs (AMD EPYC).", "a search for a fragment's poses among spectators with the learned potential PET-MAD (76 atoms): 875 s on 16 vCPUs (AMD EPYC).", "rev-vdW-DF2 search for a saddle and its ends in our DFT code, with the learned potential PET-MAD choosing the steps (76 atoms): 1,804 s on 16 vCPUs (Intel Xeon).", "r²SCAN+rVV10 single point on a slab in our DFT code, with a search for lower electronic states, 2 runs (71 to 76 atoms): 106 to 148 s each on 16 vCPUs (AMD EPYC, Intel Xeon).", "optB88-vdW single point on a slab in our DFT code, with a search for lower electronic states, 2 runs (71 to 76 atoms): 28 to 42 s each on 16 vCPUs (AMD EPYC).", "RPBE single point on a slab in our DFT code, with a search for lower electronic states, 2 runs (71 to 76 atoms): 24 to 32 s each on 16 vCPUs (AMD EPYC).", "rev-vdW-DF2 force constants of an adsorbate by finite differences in our DFT code (76 atoms): 614 s on 16 vCPUs (Intel Xeon)."]}